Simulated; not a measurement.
{"formula": "Na3OCl", "space_group": "Pm-3m", "property": "point defect", "of": {"defect": "Cl on O's site"}, "method": {"name": "r²SCAN supercell at one k-point, searched from several starting structures in PBEsol, corrected for its size, and set against HSE06's band edges", "program": "VASP 6.6.1, with our DFT code for the band edges and the permittivity, and pydefect 0.10.1 for the correction"}, "notes": ["Charges from +1 to −1 were calculated, in a supercell of 50 atoms whose images lie 10.0 Å apart. There, at one mean-value k-point, away from Γ, VASP relaxed ten defect structures with PBEsol, and then, with r²SCAN, the best at each charge that the defect held. A relaxation stops, often at its first step in the second functional, once it is predicted to gain under 4 meV more in the first or 8 meV in the second, and that gain is counted. One that runs out of steps may have up to 50 meV left. The size correction (after Kumagai and Oba) uses a static permittivity of 14.5.", "The remaining notes are on the crystal's structure and ground state.", "The gap in r²SCAN is typically 20 to 30% too narrow, by our tests."], "caution": "Some of these results are doubtful; see the notes after them.", "structure": {"cell": {"a": 4.466}, "sites": [["Na", "3c", 0, 0.5, 0.5], ["O", "1b", 0.5, 0.5, 0.5], ["Cl", "1a", 0, 0, 0]], "relaxed_in": "r²SCAN", "starting_structure": "a measured one from the Crystallography Open Database"}, "values": {"host_band_gap_eV": 3.58, "stable_charges": [1, 0], "transition_levels": [{"charges": "+1/0", "above_valence_band_eV": 3.56, "below_conduction_band_eV": 0.02, "kind": "shallow donor"}], "formation_energy_with_fermi_level_at_valence_band_top_eV": {"+1": -1.26, "0": 2.3, "-1": 6.2}, "formation_energy_with_fermi_level_in_mid_gap_eV": 0.53, "growth_for_these_energies": {"favours_the_defect": "most", "chemical_potentials_from_elements_at_0_K_eV": {"Cl": -4.2, "O": -4.07}, "in_equilibrium_with": ["the phases into which the crystal would decompose, in its place", "elemental Na", "solid NaCl from the Materials Project", "solid Na₂O from the Materials Project"]}, "opposite_growth": {"chemical_potentials_from_elements_at_0_K_eV": {"Cl": -2.71, "O": -1.1}, "in_equilibrium_with": ["the phases into which the crystal would decompose, in its place", "O₂ gas at 1000 K and 1 bar", "solid NaCl from the Materials Project", "solid Na₂O from the Materials Project"], "adds_to_formation_energy_eV": 1.48}}, "ground_state": {"method": "r²SCAN", "program": "our DFT code", "energy_above_hull_meV_per_atom": 7, "magnetic_order": "none"}, "notes_on_the_results": {"notes": ["Aligned by the mean electrostatic potential, HSE06's valence-band top lies 0.78 eV below r²SCAN's, and its conduction-band bottom 0.09 eV above r²SCAN's, whose gap is 2.71 eV with the supercell's settings. Unless it is said below, a deep level stays put while those edges move, so its depth changes by that edge's shift.", "The level (+1/0) is shallow: no deeper state of its electron was found by a search that began in PBEsol, and a hydrogen-like model with a calculated band mass of 0.39 free-electron masses binds it by roughly 0.025 eV. No negative state was found to be stable in the gap (though the crossing (+1/−1) lies only 0.15 eV inside the conduction band).", "At a charge of +1, it has 6 Na at 2.49 Å, where O had 6 Na at 2.23 Å.", "At a charge of −1 it or the atoms near it can rearrange, but the best such structure that was found misses being stable by 0.32 eV where it comes nearest: it has 6 Na at 2.53 to 2.79 Å, where O had 6 Na at 2.23 Å (of which 2 Na are now 4.19 to 4.46 Å away), and lies 2.1 Å off the site, and one Na atom has moved 1.1 Å off its site.", "These energies put the crystal 7 meV per atom above its competing phases of other formulas, which is within the functional's error, so it is taken as level with them, which narrows the chemical potentials' range or fixes them.", "At a charge of −1 the extra electrons spread widely from each of the search's usual starting structures that settled in PBEsol, whose conduction band lies too low. So three distorted starting structures were relaxed again at a k-point where that band lies 0.96 eV higher. The lowest structure that kept those electrons localised was relaxed in r²SCAN at the usual k-point, and kept them there too.", "Cl₂ and O₂ are taken as no richer than at 1000 K and 1 bar, and all else is at 0 K. With the Fermi level less than 1.26 eV above the valence-band top its energy is below zero, so it would form until it had pushed the Fermi level back.", "Only the nearest neighbours are listed, so longer bonds may be left out. HSE06 often makes so wide a gap too narrow, by a few tenths of an eV or, in the widest, by over 2 eV, so levels may lie further from one edge or both than is given, and one just inside the true gap may be missed. The edges' error also passes into the formation energies of charged states, and of those with a shallow or localised carrier.", "Another form of this crystal is 3 meV per atom lower, so this one may be unstable to a distortion that this supercell can't hold."], "on_the_method": {"known_error": "This sort of defect wasn't checked systematically, but donors' levels deeper than 0.1 eV were 0.4 eV from measured ones on average, and anion vacancies' 0.6 eV; formation energies were 0.5 eV off for Schottky and Frenkel pairs, nearly all in halides, and a like calculation of neutral oxygen vacancies was 0.8 eV off."}}, "run_times": {"this_property": ["Our DFT code, r²SCAN single point, 2 runs (5 atoms): 3 s (500 k-points) and 4 s (5×5×5 k-mesh) on 4 vCPUs (Intel Xeon).", "Our DFT code, HSE06 single point with band energies (5 atoms, 5×5×5 k-mesh, bands at 2 k-points): 6 s on 16 vCPUs (AMD EPYC).", "Our DFT code, r²SCAN single point with band energies (5 atoms, 256 k-points, bands at 4 k-points): 5 s on 4 vCPUs (Intel Xeon).", "Our DFT code, r²SCAN DFPT Γ-point phonons, permittivity and Born charges with their ground state (5 atoms, 256 k-points, further k-points of its own for the field's response): 31 s on 4 vCPUs (AMD EPYC).", "pydefect, finite-size charge corrections, 10 runs: 2 to 3 s each on 4 vCPUs, summing to 23 s.", "Its runs, timed or not, include those on the perfect crystal, and any on an element, but not those behind its hull of competing phases."]}}